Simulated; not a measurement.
{"formula": "TaNb2Au", "space_group": "P4mm", "property": "electric field gradients and quadrupole couplings", "method": {"name": "r²SCAN", "program": "dft", "known_error": "These runs use's own PAW data, which differ from the ground state's."}, "notes": ["The gradients are for atoms at rest. Vzz is the tensor's principal value of largest size. A coupling is the size of eQVzz/h, for the isotope's tabulated quadrupole moment Q (Stone, IAEA, INDC(NDS)-0833, 2021). A site's number counts its element's sites in the structure's order.", "Spin–orbit coupling is left out, which can move the gradients at and beside Ta and Au. In our tests it moved some heavy elements' by next to nothing, and Bi's in Bi₂Se₃ by over half."], "caution": "Some of these results are doubtful; see the notes after them.", "structure": {"cell": {"a": 3.376, "c": 6.242}, "sites": [["Ta", "1a", 0, 0, 0], ["Nb", "1a", 0, 0, 0.478], ["Nb", "1b", 0.5, 0.5, 0.2399], ["Au", "1b", 0.5, 0.5, 0.7416]], "relaxed_in": "r²SCAN", "starting_structure": "a calculated one from the Alexandria database"}, "values": {"sites": {"Ta": {"Vzz_1e21_V_per_m2": 9.37, "asymmetry": 0.0, "isotope": "181Ta", "quadrupole_coupling_size_MHz": 718, "highest_NQR_line_MHz": 154}, "Nb1": {"Vzz_1e21_V_per_m2": 4.04, "asymmetry": 0.0, "isotope": "93Nb", "quadrupole_coupling_size_MHz": 31.3, "highest_NQR_line_MHz": 5.21}, "Nb2": {"Vzz_1e21_V_per_m2": 7.4, "asymmetry": 0.0, "isotope": "93Nb", "quadrupole_coupling_size_MHz": 57.3, "highest_NQR_line_MHz": 9.54}, "Au": {"Vzz_1e21_V_per_m2": -18.9, "asymmetry": 0.0, "Vzz_axis": "along c (towards a neighbouring Nb)", "isotope": "197Au", "quadrupole_coupling_size_MHz": 250, "highest_NQR_line_MHz": 125}}}, "ground_state": {"method": "r²SCAN", "program": "dft", "energy_above_hull_meV_per_atom": 62, "magnetic_order": "none"}, "notes_on_the_results": {"notes": ["By Löwdin's projections in the DFT code, Au's d orbitals hold 9.48 electrons, and dxy + dx²−y² − (dxz + dyz)/2 − dz² is +0.05, with z along the axis of Vzz. These counts move charge from anions to cations, so they compare only between sites with like neighbours, and to about 0.03 electron. A positive imbalance makes Vzz more positive, but uneven p orbitals, which aren't counted, often outweigh it.", "The gradient at Au is less sure than the known error says. Those of linear gold(I) were 11 to 38% too small, and those of square-planar gold(III) up to 1.9 mm/s off, most of all where the measured one is near zero.", "At Ta, Nb1 and Nb2, a coarser mesh of k-points may change the gradient by up to a quarter, or by 0.04 × 10²¹ V/m² where it is small."]}, "run_times": {"this_property": ["r²SCAN single point with electric field gradients (4 atoms, 13,824 k-points): 3.3 min on 4 vCPUs (Intel Xeon).", "r²SCAN single point with electric field gradients on a coarser k-mesh as a check (4 atoms, 5,202 k-points): 1.9 min on 4 vCPUs (Intel Xeon).", "r²SCAN single point (4 atoms, 3,072 k-points): 62 s on 4 vCPUs (Intel Xeon).", "Together these used 25 vCPU-minutes."]}}